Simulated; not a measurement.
{"formula": "BaCu3As2", "space_group": "C2/m", "property": "relaxed structure and formation energy", "method": {"name": "r²SCAN", "program": "dft", "known_error": "On compounds other than oxides and halides in our tests, it missed measured formation enthalpies by 0.06 eV per atom and volumes by 1.6% on average. Its competing phases and elements may have used any of our builds. Put on one zero, their energies agreed within 0.13 meV per atom in nine of ten, but about one magnetic run in fifty ended in another state."}, "notes": ["A learned potential took the relaxation's first steps, and DFT finished it. No distortion of lower symmetry was looked for, except any that an order of spins or orbitals brings, so the crystal may be unstable against one.", "The hull is built from a list of measured and predicted phases of these elements, in the same method. Most of those were relaxed by a learned potential and then loosely by DFT, which in a few left the potential's cell as it was.", "In our tests the cohesive energies of 22 transition metals missed by 0.4 eV per atom on average, and a compound carries its elements' errors in proportion.", "The states at the Fermi level are averaged over about 0.1 eV.", "A label such as Cu1 counts that element's sites, in the structure's order.", "The formation energy is relative to bcc Ba, fcc Cu and black As (not its usual form).", "Our list of phases has no other structure of this formula, so none was compared."], "values": {"formation_energy_eV_per_atom": -0.513, "energy_above_hull_meV_per_atom": 6, "cohesive_energy_eV_per_atom": 3.76, "band_gap_eV": 0.0, "states_at_fermi_level_per_eV_per_atom": 0.33, "unenhanced_sommerfeld_coefficient_mJ_per_K2_per_mol_of_atoms": 0.78, "density_g_per_cm3": 6.82, "volume_Å3_per_atom": 19.4, "magnetic_order": "none", "dimensions_of_bonding": 3, "is_polar": false, "nearest_neighbours_Å": {"Cu–As": 2.39, "Ba–As": 3.32}, "neighbours": {"Ba": "7 As (2 at 3.32, 2 at 3.37 and 3 at 3.40 Å)", "Cu1": "3 As (2 at 2.39 and 1 at 2.43 Å) and 7 Cu at 2.58 to 2.97 Å", "Cu2": "4 As (1 at 2.41, 1 at 2.52 and 2 at 2.70 Å) and 5 Cu (1 at 2.45, 2 at 2.64 and 2 at 2.89 Å) [CuAs₄ tetrahedron, uneven bonds, angles 98 to 118°]", "Cu3": "4 As (1 at 2.42, 2 at 2.56 and 1 at 2.82 Å) and 6 Cu at 2.45 to 2.97 Å [CuAs₄ tetrahedron, uneven bonds, angles 97 to 118°]", "As1": "6 Cu at 2.41 to 2.70 Å and 3 Ba (2 at 3.32 and 1 at 3.40 Å)", "As2": "4 Cu (2 at 2.39, 1 at 2.42 and 1 at 2.52 Å) and 4 Ba (2 at 3.37 and 2 at 3.40 Å) [AsCu₄Ba₄ square antiprism]"}, "shortest_distances_of_other_pairs_Å": {"Ba–Cu": 3.55}, "lowest_mixture_of_other_formulas": [{"formula": "Ba2Cu3As4", "space_group": "Ibam", "share_of_atoms": 0.75, "formation_energy_eV_per_atom": -0.692, "structure_is_by_analogy": true}, {"formula": "Cu", "share_of_atoms": 0.25}], "energy_above_that_mixture_meV_per_atom": 6}, "structure": {"cell": {"a": 15.667, "b": 4.076, "c": 7.927, "beta": 113.1}, "sites": [["Ba", "4i", 0.1379, 0, 0.0534], ["Cu", "4i", 0.0536, 0, 0.4087], ["Cu", "4i", 0.3083, 0, 0.5434], ["Cu", "4i", 0.4103, 0, 0.3752], ["As", "4i", 0.1962, 0, 0.6824], ["As", "4i", 0.4761, 0, 0.7617]], "relaxed_in": "r²SCAN", "before_relaxation": {"source": "a calculated one from the Alexandria database", "space_group": "C2/m", "cell": {"a": 15.82, "b": 4.14, "c": 7.87, "beta": 113.31}, "sites": [["Ba", "4i", 0.1421, 0, 0.0594], ["Cu", "4i", 0.0481, 0, 0.3999], ["Cu", "4i", 0.3089, 0, 0.5444], ["Cu", "4i", 0.4121, 0, 0.3716], ["As", "4i", 0.1931, 0, 0.678], ["As", "4i", 0.4763, 0, 0.7737]]}}, "notes_on_the_results": {"notes": ["Through its 7 As, Ba shares faces with 3 Ba, edges with 4 Ba and 8 Cu, and corners with 22 Cu. Through its 3 As, Cu1 shares edges with 2 Ba and 4 Cu, and corners with 7 Ba and 5 Cu (Cu–As–Cu 76 to 117°). Through its 4 As, Cu2 shares a face with 1 Cu, edges with 3 Ba and 4 Cu, and corners with 7 Ba and 8 Cu (Cu–As–Cu 98 to 130°). Through its 4 As, Cu3 shares a face with 1 Cu, edges with 3 Ba and 3 Cu, and corners with 8 Ba and 9 Cu (Cu–As–Cu 76 to 130°).", "The relaxed crystal is itself among the listed phases, one from Alexandria.", "No lower state came from starting with parallel spins."]}, "run_times": {"relaxation_and_ground_state": ["The learned potential PET-MAD, first guess at the structure, which DFT may not use (12 atoms): 14 s on 4 vCPUs (AMD EPYC).", "r²SCAN single point, 2 runs (12 atoms): 23 s (48 k-points, spin-polarised) and 24 s (144 k-points, light settings) on 4 vCPUs (AMD EPYC).", "r²SCAN single point, 3 runs (12 atoms): from 11 s (144 k-points, spin-polarised, light settings) to 19 s (432 k-points) on 16 vCPUs (AMD EPYC), summing to 41 s.", "r²SCAN relaxation (12 atoms, 200 k-points, 6 steps): 19 s on 16 vCPUs (AMD EPYC).", "r²SCAN single point with band energies (12 atoms, 200 k-points, bands at 296 k-points): 65 s on 16 vCPUs (Intel Xeon).", "Together these used 37 vCPU-minutes."]}}